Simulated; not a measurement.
{"step": "Co(CO)4* → Co(CO)3* + CO*", "covered_by": "CH3*, 6 in the cell, or 5.4 a nm²", "face": "CoSi₂(111)", "about": "Part of a network of reactions for the thermal atomic layer deposition of CoSi2 on itself. The slab was cut from the crystal at rev-vdW-DF2's lattice (a = 5.349 Å), and is 10.7 Å thick, with its lowest 50% of atoms held and Si outermost. In rev-vdW-DF2 it had the lowest surface energy of 18 endings of 9 low-index faces that aren't polar, each in its smallest cell, at chemical potentials midway between those of the film's equilibria with its two neighbouring solids. In rev-vdW-DF2's tests of this slab with Cl, CO and an adatom, a finer k-mesh than the energies' moved an energy of adsorption by up to 0.02 eV (1.6%), a wider cell (where the site was the same) by 0.01 eV (1.2%), and more held layers by 0.09 eV (7.5%), where the percentages are of those energies' mean size.", "method": "Plane-wave PAW DFT in our DFT code. rev-vdW-DF2 made the structures and vibrations, from starts that learned potentials proposed, and r²SCAN+rVV10, optB88-vdW and RPBE are single points on those structures. optB88-vdW is close kin to rev-vdW-DF2, so their agreement shows little. RPBE has no dispersion, so it binds large fragments too weakly, to the slab and to each other. A star marks what is adsorbed. Energies are electronic, with no zero-point energy unless they say so. PET-MAD ran with D3 dispersion. The slab is Co36Si72, with its lowest 54 atoms held, in a cell of 1.12 nm² by 27.5 Å, with a dipole correction. Its k-mesh is 2×2 shifted for structures and 3×3 shifted for energies, which are extrapolated from a Gaussian smearing of 0.2 eV. Each energy had a search for lower electronic states. rev-vdW-DF2's also tested for a magnet, and the other methods have spin only where it found one. In a bond or a structure the slab's atoms are marked (s) and the layer's (l), and z is from the slab's highest atom under the layer alone. Atoms count as bonded within 1.22 times the sum of their covalent radii plus 0.1 Å, and hollows of different stacking aren't told apart. Wavenumbers are with the slab held still, so by the reduced mass the stretch of a bond to one of its atoms is too low, by up to about half where that atom is much the lighter. The layer is held still too, so the stretch of a heavy atom's bond to one of its light atoms can be several times too low. The layer's copies are spectators, and whatever the equation names is added to them. Every structure has that same count, which stay whole on the slab but are arranged anew, and its energy is taken against the layer alone, as its own search arranged it, which needn't be the lowest way. What is added can squeeze the spectators into the rest of a small cell, which can cost more than on a wide face at this coverage. Only a metal atom that is added, bare or in a complex, may bond to spectators, and not if one of its ligands is their like. Any other bond to one counts as another species, and so as another step. Whether such a layer would form, or last at a process's temperature, isn't tested here. Each reactant and product is at its lowest found, in a cell of its own with the whole layer. But Co(CO)4* was sought by landing the free molecule, so a lower form may lie behind a barrier. A path may pass through such a form, and the values still count from the given one.", "the_layer_alone_in_rev-vdW-DF2": {"copies_by_their_bonds": {"C to 1 Si": 6}, "it_rebuilds_the_face": "It moves atoms of the slab by up to about 0.9 Å."}, "search": "The learned potential PET-MAD began 18 scans and 40 guesses with the bonds half made, tried tops in 112 further arrangements of the spectators, and refined the lowest. DFT tried 4 of its lowest paths, and a lower one may exist. Moves between sites, of the spectators too, are taken to be faster than the step.", "known_errors": ["Against 15 barriers of small molecules on Ru, Rh, Ir and NiAl, derived from measurements (three are those of functionals that match molecular beams, one of them RPBE), the mean absolute error was 0.41 eV (46% of the mean size) in rev-vdW-DF2, 0.50 (55%) in r²SCAN+rVV10, 0.35 (39%) in optB88-vdW and 0.16 (18%) in RPBE. On average rev-vdW-DF2 put the 7 from the gas 0.56 eV (77%) too low, the 5 splittings on the surface 0.29 eV (31%) too low and the 3 recombinations 0.28 eV (22%) too high. In rev-vdW-DF2, 29 differences between them of over 0.2 eV (0.87 on average) were 58% off, and 86% had the right sign. So rev-vdW-DF2 missed our pass mark (0.2 eV and 25%, with differences under 50% off and 85% right in sign). RPBE met it. Trends between faces are barely tested. No measured case had a halogen, a precursor or a large ligand, or was on Mo or a silicide.", "In all 26 whole reactions that were checked against tabulated enthalpies (of metal halides, carbonyls and RuO₄), all four methods put the way from the gaseous precursor to the film too far uphill, by a mean 1.6 to 1.9 eV a molecule (47% to 57% of the mean size). Their spread doesn't show this error, and how it's shared among the steps is unknown.", "That check is of clean faces. Among spectators only two values were checked, water's binding among O on Ru and CO's barrier to burning among O on Rh (with 0.44 of a layer, against the measured 0.5), and the mean absolute error was 0.18 eV (20% of the mean size) in rev-vdW-DF2, 0.33 (37%) in r²SCAN+rVV10, 0.18 (21%) in optB88-vdW and 0.27 (30%) in RPBE. These are too few for a pass.", "A lower arrangement may exist. A fragment that is no step's reactant has seldom had such a start.", "Of 161 random states and tops on covered faces, a search twice as long from another seed found one lower by over 0.1 eV for 29 (18%), by 1.12 eV at most, and only a higher one for 25. It found one for 1 of the 2 that had none.", "In 14 random cases with no spin in the narrower cells, VASP's r²SCAN+rVV10 gave the saddles' heights over their two ends within 0.008 eV of this program's on average (1.0% of their mean size), and 0.04 eV at worst."], "outcome": "On the lowest proposed path DFT couldn't converge this step's saddle, so the barrier is only an estimate, which may be too high or too low. The top is no stationary point: DFT relaxed it with its reacting coordinates held where PET-MAD's path was highest, and with springs on any other bond within the adsorbate that was about to part. ", "in_rev-vdW-DF2": {"apart": {"Co(CO)4*": "Co to 1 Co and 1 Si; C to 1 Co and 1 Si; O to 1 Si"}, "at_the_top": {"bonds_to_the_slab_Å": {"Co1–Co(s)": [2.52], "Co1–Si(s)": [2.6, 2.64, 2.78], "C2–Si(s)": [1.83], "C4–Si(s)": [2.07], "C8–Si(s)": [2.02]}, "own_bonds_Å": {"C2–O3": 1.16, "Co1–C4": 1.82, "C4–O5": 1.18, "Co1–C6": 1.73, "C6–O7": 1.15, "Co1–C8": 1.84, "C8–O9": 1.19}, "bader_charge_e": -1.67, "bader_charges_e": {"Co1": 0.41, "C2": 0.43, "O3": -1.07, "C4": 0.47, "O5": -1.08, "C6": 0.94, "O7": -1.09, "C8": 0.41, "O9": -1.08}, "work_function_eV": {"the_layer_alone": 4.23, "with_it": 5.04}, "wavenumbers_cm-1": "40 63 71 74 78 92 107 141 185 190 219 318 334 351 361 375 417 423 460 483 547 557 589 1750 1792 1889 2014", "to_the_nearest_spectators_Å": ["O9–H(l) 2.19", "O5–H(l) 2.34", "O9–H(l) 2.57"], "structure_Å": "Co1 0.00 0.00 1.48; C2 0.41 2.82 1.54; O3 0.67 3.35 2.55; C4 1.44 -1.01 1.94; O5 2.06 -1.47 2.84; C6 -0.07 0.73 3.05; O7 -0.14 1.12 4.13; C8 -1.56 -0.88 1.89; O9 -2.23 -1.19 2.81; Co(s) -0.01 0.13 -1.03; Si(s) -1.88 -0.97 -0.11; Si(s) 1.84 -0.97 -0.09; Si(s) -0.05 2.26 -0.13; H(l) -3.30 -2.95 2.04; H(l) 3.35 -3.35 2.30; H(l) -4.76 -1.24 2.33"}}, "notes": ["On the clean face's lowest proposed path DFT found no saddle, as it only falls towards the products, so there is no top to compare."], "doubts": ["The barrier to getting through the layer from the gas has no estimate here, and may be what limits this step.", "Some of these results are doubtful; see the notes after them."], "notes_on_the_results": {"doubts": ["Co(CO)4*, with the layer, moves an atom of the slab by about 0.89 Å, so it doesn't simply lie on the face as that was cut.", "The top, with the layer, moves an atom of the slab by about 0.93 Å, so it doesn't simply lie on the face as that was cut."]}, "run_times": ["a search for a fragment's layers with the learned potential PET-MAD (168 atoms): 4,833 s on 16 vCPUs (AMD EPYC).", "anneals by molecular dynamics, and relaxations with a learned potential, and not DFT (132 atoms): 98 s on one shared H100.", "relaxations with a learned potential, and not DFT (132 atoms): 2 s on one shared H100.", "rev-vdW-DF2 relaxation of a slab in our DFT code, 5 runs (132 atoms): 60 to 182 s each on 16 vCPUs (AMD EPYC).", "rev-vdW-DF2 single point on a slab in our DFT code, with a search for lower electronic states, 3 runs (132 to 141 atoms): 100 to 960 s each on 16 vCPUs (AMD EPYC, Intel Xeon).", "a search for a fragment's poses with the learned potential PET-MAD (117 atoms): 2,709 s on 16 vCPUs (AMD EPYC).", "a search for a step's saddles with the learned potential PET-MAD, 2 runs (117 to 141 atoms): 1,729 to 3,739 s each on 16 vCPUs (AMD EPYC).", "a search for a fragment's poses among spectators with the learned potential PET-MAD (141 atoms): 4,995 s on 16 vCPUs (Intel Xeon).", "rev-vdW-DF2 search for a saddle and its ends in our DFT code, with the learned potential PET-MAD choosing the steps (141 atoms): 8,996 s on 16 vCPUs (Intel Xeon).", "r²SCAN+rVV10 single point on a slab in our DFT code, with a search for lower electronic states, 2 runs (132 to 141 atoms): 192 to 242 s each on 16 vCPUs (AMD EPYC, Intel Xeon).", "optB88-vdW single point on a slab in our DFT code, with a search for lower electronic states, 2 runs (132 to 141 atoms): 50 to 180 s each on 16 vCPUs (AMD EPYC, Intel Xeon).", "RPBE single point on a slab in our DFT code, with a search for lower electronic states, 2 runs (132 to 141 atoms): 41 to 42 s each on 16 vCPUs (AMD EPYC).", "rev-vdW-DF2 force constants of an adsorbate by finite differences in our DFT code, 2 runs (141 atoms): 535 to 1,504 s each on 16 vCPUs (AMD EPYC, Intel Xeon)."]}